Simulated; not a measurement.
{"step": "Ni(cyclo[C(CHCH3)CHCHCHCH])* → Ni* + cyclo[C(CHCH3)CHCHCHCH]*", "covered_by": "Si*, 16 in the cell, or 15.3 a nm²", "face": "δ-Ni₂Si(100)", "about": "Part of a network of reactions for the thermal atomic layer deposition of Ni2Si on itself. The slab was cut from the crystal at rev-vdW-DF2's lattice (a = 5.016, b = 3.715, c = 7.040 Å), and is 6.9 Å thick, with its lowest 44% of atoms held and Ni outermost. In rev-vdW-DF2 it had the lowest surface energy, by only 1 to 3%, of 57 endings of 9 low-index faces that aren't polar, each in its smallest cell, at chemical potentials midway between those of the film's equilibria with its two neighbouring solids. In rev-vdW-DF2's tests of this slab with Cl, CO and an adatom, a finer k-mesh than the energies' moved an energy of adsorption by up to 0.007 eV (0.5%), a wider cell (where the site was the same) by 0.009 eV (0.7%), and more held layers by 0.07 eV (5.0%), where the percentages are of those energies' mean size. The film is taken to be this form of the crystal, though it may grow in another, or be amorphous.", "method": "Plane-wave PAW DFT in our DFT code. rev-vdW-DF2 made the structures and vibrations, from starts that learned potentials proposed, and r²SCAN+rVV10, optB88-vdW and RPBE are single points on those structures. optB88-vdW is close kin to rev-vdW-DF2, so their agreement shows little. RPBE has no dispersion, so it binds large fragments too weakly, to the slab and to each other. A star marks what is adsorbed. Energies are electronic, with no zero-point energy unless they say so. PET-MAD ran with D3 dispersion. The slab is Ni48Si24, with its lowest 32 atoms held, in a cell of 1.05 nm² by 25 Å, with a dipole correction. Its k-mesh is 2×2 shifted for structures and 3×3 for energies, which are extrapolated from a Gaussian smearing of 0.2 eV. Each energy had a search for lower electronic states. rev-vdW-DF2's also tested for a magnet, and the other methods have spin only where it found one. In a bond or a structure the slab's atoms are marked (s) and the layer's (l), and z is from the slab's highest atom under the layer alone. Atoms count as bonded within 1.22 times the sum of their covalent radii plus 0.1 Å, and hollows of different stacking aren't told apart. Wavenumbers are with the slab held still, so by the reduced mass the stretch of a bond to one of its atoms is too low, by up to about half where that atom is much the lighter. The layer is held still too, so the stretch of a heavy atom's bond to one of its light atoms can be several times too low. The layer serves as the surface. Its atoms stay near their places in the lowest arrangement found in which all touch the slab, and none of the slab's moves by over about 1.8 Å. Each energy is taken against that layer alone. Whatever the equation names is added to the whole layer. Whether such a layer would form, or last at a process's temperature, isn't tested here. Each reactant and product is at its lowest found, in a cell of its own with the whole layer.", "the_layer_alone_in_rev-vdW-DF2": {"copies_by_their_bonds": {"Si to 3 Ni and 2 Si": 5, "Si to 1 Ni": 4, "Si to 2 Ni": 3, "Si to 2 Ni and 1 Si": 2, "Si to 3 Ni and 3 Si": 1, "Si to 3 Ni": 1}, "contacts_of_bonding_length_between_copies": {"Si–Si": 23}}, "search": "The learned potential PET-MAD began 32 scans, and refined the lowest. DFT tried 3 of its lowest paths, and a lower one may exist. Moves between sites are taken to be faster than the step.", "known_errors": ["Against 15 barriers of small molecules on Ru, Rh, Ir and NiAl, derived from measurements (three are those of functionals that match molecular beams, one of them RPBE), the mean absolute error was 0.41 eV (46% of the mean size) in rev-vdW-DF2, 0.50 (55%) in r²SCAN+rVV10, 0.35 (39%) in optB88-vdW and 0.16 (18%) in RPBE. On average rev-vdW-DF2 put the 7 from the gas 0.56 eV (77%) too low, the 5 splittings on the surface 0.29 eV (31%) too low and the 3 recombinations 0.28 eV (22%) too high. In rev-vdW-DF2, 29 differences between them of over 0.2 eV (0.87 on average) were 58% off, and 86% had the right sign. So rev-vdW-DF2 missed our pass mark (0.2 eV and 25%, with differences under 50% off and 85% right in sign). RPBE met it. Trends between faces are barely tested. No measured case had a halogen, a precursor or a large ligand, or was on Mo or a silicide.", "In all 26 whole reactions that were checked against tabulated enthalpies (of metal halides, carbonyls and RuO₄), all four methods put the way from the gaseous precursor to the film too far uphill, by a mean 1.6 to 1.9 eV a molecule (47% to 57% of the mean size). Their spread doesn't show this error, and how it's shared among the steps is unknown.", "That check is of clean faces. Among spectators only two values were checked, water's binding among O on Ru and CO's barrier to burning among O on Rh (with 0.44 of a layer, against the measured 0.5), and the mean absolute error was 0.18 eV (20% of the mean size) in rev-vdW-DF2, 0.33 (37%) in r²SCAN+rVV10, 0.18 (21%) in optB88-vdW and 0.27 (30%) in RPBE. These are too few for a pass.", "A lower arrangement may exist. A fragment that is no step's reactant has seldom had such a start.", "Of 161 random states and tops on covered faces, a search twice as long from another seed found one lower by over 0.1 eV for 29 (18%), by 1.12 eV at most, and only a higher one for 25. It found one for 1 of the 2 that had none.", "In 14 random cases with no spin in the narrower cells, VASP's r²SCAN+rVV10 gave the saddles' heights over their two ends within 0.008 eV of this program's on average (1.0% of their mean size), and 0.04 eV at worst."], "outcome": "The top is a saddle that was converged on DFT's forces, with a negative curvature along its mode. DFT relaxations from its two sides gave the structures before and after it. Those could stop at 0.05 eV/Å, so either may be a shelf and no true minimum. It's the highest point of a path of several stages, not all of which DFT followed. The saddle's mode hardly changes the reacting Ni–C distance, so it's mainly another motion, such as a turn, a slide or an approach to the slab.", "top_above_the_reactants_eV": {"covered": {"rev-vdW-DF2": 0.8, "r²SCAN+rVV10": 0.81, "optB88-vdW": 0.84, "RPBE": 0.94, "range": "0.14 eV, 17% of their mean size (0.04 eV without RPBE)"}, "clean": {"rev-vdW-DF2": 0.96, "r²SCAN+rVV10": 1.02, "optB88-vdW": 0.91, "RPBE": 0.91}}, "top_above_the_products_eV": {"covered": {"rev-vdW-DF2": 0.74, "r²SCAN+rVV10": 0.71, "optB88-vdW": 0.61, "RPBE": 0.89, "range": "0.28 eV, 38% of their mean size (0.13 eV without RPBE)"}, "clean": {"rev-vdW-DF2": 0.42, "r²SCAN+rVV10": 0.37, "optB88-vdW": 0.39, "RPBE": 0.42}}, "reaction_energy_eV": {"covered": {"rev-vdW-DF2": 0.06, "r²SCAN+rVV10": 0.1, "optB88-vdW": 0.23, "RPBE": 0.05, "range": "0.18 eV, 164% of their mean size (0.17 eV without RPBE)", "signs": "agree"}, "clean": {"rev-vdW-DF2": 0.54, "r²SCAN+rVV10": 0.65, "optB88-vdW": 0.52, "RPBE": 0.48}}, "rise_of_the_top_from_the_clean_face_eV": {"rev-vdW-DF2": 0.54, "r²SCAN+rVV10": 0.64, "optB88-vdW": 0.43, "RPBE": 0.49, "range": "0.21 eV, 40% of their mean size (0.21 eV without RPBE)", "signs": "agree"}, "rates": {"about": "By transition-state theory, at kT/h over the highest in free energy of the top and the two sides, with no tunnelling, diffusion or count of equivalent paths. Where two fragments meet, a constant is per site, and is to be multiplied by both coverages. The adsorbate's atoms vibrate harmonically on a rigid slab, with imaginary modes and those under 50 cm⁻¹ raised to that, which understates the entropy of what is loosely bound. They leave out the layer's own vibrations and the entropy of its arrangements.", "°C": [200, 300, 400], "forward": {"rev-vdW-DF2_zero_point_change_to_the_top_eV": -0.04, "rev-vdW-DF2_prefactor_over_the_top_at_300_°C_per_s": "3.2e+12", "log10_rate_constant_per_s": {"rev-vdW-DF2": [4.4, 5.8, 6.9], "r²SCAN+rVV10": [4.3, 5.7, 6.7], "optB88-vdW": [3.9, 5.4, 6.5], "RPBE": [2.9, 4.6, 5.8], "range": [1.5, 1.2, 1.1], "range_without_RPBE": [0.5, 0.4, 0.4]}}, "backward": {"rev-vdW-DF2_zero_point_change_to_the_top_eV": 0.0, "rev-vdW-DF2_prefactor_over_the_top_at_300_°C_per_s": "1.0e+12", "log10_rate_constant_per_s": {"rev-vdW-DF2": [4.2, 5.6, 6.5], "r²SCAN+rVV10": [4.5, 5.8, 6.8], "optB88-vdW": [5.5, 6.7, 7.5], "RPBE": [2.6, 4.2, 5.4], "range": [2.9, 2.5, 2.1], "range_without_RPBE": [1.3, 1.1, 1.0]}}}, "in_rev-vdW-DF2": {"apart": {"Ni(cyclo[C(CHCH3)CHCHCHCH])*": "Ni to 3 Si; C to 1 Si", "Ni*": "Ni to 3 Ni and 6 Si", "cyclo[C(CHCH3)CHCHCHCH]*": "C to 1 Si (×2)"}, "along_the_path": {"before": {"eV_against_the_top_on_the_structures_mesh": -0.04, "parting_Ni1–C11_Å": 2.03, "bonded": "Ni to 3 Si; C to 1 Si (×2)"}, "top": {"eV_against_the_top_on_the_structures_mesh": 0.0, "parting_Ni1–C11_Å": 2.1, "bonded": "Ni to 1 Ni and 3 Si; C to 1 Si (×2)"}, "after": {"eV_against_the_top_on_the_structures_mesh": -0.55, "parting_Ni1–C11_Å": 3.35, "bonded": "Ni to 3 Ni and 7 Si; C to 1 Si (×2)"}}, "at_the_top": {"bonds_to_the_slab_Å": {"Ni1–Si(l)": [2.19, 2.26, 2.29], "Ni1–Ni(s)": [2.67], "C6–Si(l)": [1.94], "C13–Si(l)": [2.06]}, "own_bonds_Å": {"C2–C6": 1.54, "C6–C8": 1.49, "C8–C9": 1.44, "Ni1–C11": 2.1, "C9–C11": 1.4, "C11–C13": 1.49, "C8–C15": 1.39, "C13–C15": 1.45}, "bader_charge_e": -1.26, "bader_charges_e": {"Ni1": -0.21, "C2": 0.02, "C6": -0.56, "C8": -0.03, "C9": -0.06, "C11": -0.15, "C13": -0.43, "C15": -0.06}, "work_function_eV": {"the_layer_alone": 4.84, "with_it": 4.3}, "wavenumbers_cm-1": "24 90 110 128 164 184 210 219 228 232 255 355 425 526 598 639 656 696 795 803 840 847 892 938 951 1002 1007 1044 1054 1117 1185 1214 1265 1283 1358 1360 1376 1435 1442 1495 2910 2928 2995 3001 3011 3063 3099 3108", "structure_Å": "Ni1 0.00 0.00 2.13; C2 4.93 1.89 4.91; H3 4.56 1.73 5.94; H4 5.53 1.01 4.62; H5 5.59 2.77 4.91; C6 3.73 2.09 3.96; H7 3.19 3.01 4.26; C8 2.77 0.95 3.96; C9 1.34 1.07 4.04; H10 0.81 2.01 4.12; C11 0.76 -0.20 4.07; H12 -0.22 -0.45 4.48; C13 1.87 -1.19 3.95; H14 1.84 -2.13 4.52; C15 3.09 -0.41 3.94; H16 4.09 -0.83 3.89; Ni(s) 1.34 -0.69 -0.07; Si(l) 1.34 -1.86 2.09; Si(l) 0.60 1.43 0.59; Si(l) -1.78 1.31 1.63; Si(l) 4.37 2.54 2.19"}}, "notes": ["Ni(cyclo[C(CHCH3)CHCHCHCH])* is bound differently on the clean face (Ni to 4 Ni and 3 Si; C to 1 Ni (×4)), so the two faces' values are of unlike states."], "doubts": ["Some of these results are doubtful; see the notes after them."], "notes_on_the_results": {"doubts": ["On a rigid slab the saddle has no imaginary mode, so its lowest one is left out of the rates."]}, "run_times": ["a search for a fragment's layers with the learned potential PET-MAD (97 atoms): 3,870 s on 16 vCPUs (AMD EPYC).", "anneals by molecular dynamics, and relaxations with a learned potential, and not DFT (88 atoms): 92 s on one shared H100.", "relaxations with a learned potential, and not DFT (88 atoms): 1 s on one shared H100.", "rev-vdW-DF2 relaxation of a slab in our DFT code, 5 runs (88 atoms): 44 to 94 s each on 16 vCPUs (AMD EPYC, Intel Xeon).", "rev-vdW-DF2 single point on a slab in our DFT code, with a search for lower electronic states, 4 runs (88 to 104 atoms): 24 to 1,283 s each on 16 vCPUs (AMD EPYC, Intel Xeon).", "a search for a fragment's poses with the learned potential PET-MAD (104 atoms): 1,016 s on 16 vCPUs (Intel Xeon).", "a search for a step's saddles with the learned potential PET-MAD (104 atoms): 1,953 s on 16 vCPUs (AMD EPYC).", "rev-vdW-DF2 search for a saddle and its ends in our DFT code, with the learned potential PET-MAD choosing the steps (104 atoms): 2,661 s on 16 vCPUs (Intel Xeon).", "r²SCAN+rVV10 single point on a slab in our DFT code, with a search for lower electronic states, 2 runs (88 to 104 atoms): 180 to 281 s each on 16 vCPUs (AMD EPYC, Intel Xeon).", "optB88-vdW single point on a slab in our DFT code, with a search for lower electronic states, 2 runs (88 to 104 atoms): 46 to 71 s each on 16 vCPUs (AMD EPYC).", "RPBE single point on a slab in our DFT code, with a search for lower electronic states, 2 runs (88 to 104 atoms): 42 to 93 s each on 16 vCPUs (AMD EPYC, Intel Xeon).", "rev-vdW-DF2 force constants of an adsorbate by finite differences in our DFT code, 3 runs (104 atoms): 440 to 2,092 s each on 16 vCPUs (AMD EPYC, Intel Xeon)."]}